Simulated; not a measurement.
{"material": "amorphous Ga₉₄Hf₆ oxide", "family": "amorphous oxide semiconductors", "design": {"base": "Ga", "second": "Hf", "second_percent": 6, "third": null, "third_percent": 0, "fourth": null, "fourth_percent": 0}, "nominal_atomic_percent": {"Ga": 37.15, "Hf": 2.37, "O": 60.47}, "method": "The learned potential PET-MAD-S 1.6 cooled 6 melts of about 100 atoms (starting temperature 2900 to 3100 K) at 64 to 68 K/ps, with its pressure corrected to DFT's, to 45% of their starting temperature, and then to 300 K in a few ps. r²SCAN+rVV10 then relaxed each glass's atoms and volume at 0 K. Springs kept the hot anions from pairing. So fast a quench leaves more disorder than a real glass has, and the composition may really crystallise or unmix. VASP then calculated the cells in r²SCAN+rVV10 at one k-point, without spin. A cell counts as relaxed if no force is over 0.15 eV/Å. A learned potential proposes how the ions follow a strain or a field, and directions in which it slides are pinned. That can leave one cell's modulus a fifth too high. The moduli are Voigt's averages, an upper bound. Neighbours are counted within 1.32 times the cation's usual distance to its three nearest anions, and their means are over the cations. The mean bond length averages each kind of bond's median. The formation energy is from the elements' crystals and molecules, whose runs had their own cutoff and k-meshes, with no correction. The electrons' responses are plain r²SCAN's. The spectrum is of independent electrons on a finer mesh, with the empty bands raised by HSE06's shift. Tauc's line is fitted where α is 30,000 to 200,000 per cm, and no gap is given where it ends well below the cells' lowest transitions. The index is at 633 nm, from ε∞ in a finite field, with that spectrum's dispersion.", "check_against_measurements": {"summary": "Against measurements on dense films and bulk glasses of oxides and oxynitrides, this method's mean error, and its root-mean-square error in a change, were: density 1% low and 5% (45 cases); Young's modulus 18% low and 21% (29 cases); index 1% high and 3% (34 cases); dielectric constant κ 3% low and 37% (76 cases); Tauc gap 13% low and 23% (31 cases, and 1 with no value). Over amorphous materials of all sorts, they were 1% high and 2% for 50 bond lengths, and 1% high and 13% for 53 coordination numbers. No formation energy or thermal conductivity was compared.", "properties": {"density": {"bar": "met", "least_change_taken_as_resolved": "12%"}, "Young's modulus": {"bar": "missed, with an error in a change of 21% (23% among films), against a bar of 11% and 64% for predicting no change", "least_change_taken_as_resolved": "26%"}, "refractive index": {"bar": "missed, with an error in a change of 4.1% among films, against a bar of 3.5% and 19% for predicting no change", "least_change_taken_as_resolved": "7%"}, "dielectric constant κ": {"bar": "missed, with an error in a change of 37% (45% among films), against a bar of 15% and 90% for predicting no change", "least_change_taken_as_resolved": "57%"}, "mean bond length": {"bar": "missed, with an error in a change of 2.7% among films, against a bar of 2% and 22% for predicting no change", "least_change_taken_as_resolved": "4%"}, "mean coordination number": {"bar": "missed, with an error in a change of 13% (15% among films), against a bar of 10% and 69% for predicting no change", "least_change_taken_as_resolved": "17%"}}}, "density_g_per_cm3": {"mean": 5.626, "standard_error": 0.073, "cells": 6}, "youngs_modulus_gpa": {"mean": 120.346, "standard_error": 4.683, "cells": 6}, "refractive_index": {"mean": 1.91, "standard_error": 0.011, "cells": 4}, "static_dielectric_constant": {"mean": 11.623, "standard_error": 0.385, "cells": 4}, "mean_coordination": {"mean": 4.777, "standard_error": 0.038, "cells": 6}, "mean_bond_length_angstrom": {"mean": 1.912, "standard_error": 0.005, "cells": 6}, "formation_energy_ev_per_atom": {"mean": -2.132, "standard_error": 0.014, "cells": 6}, "reuss_lower_bound_on_youngs_modulus_gpa": 105.843, "neighbours": {"Ga": {"O": {"number": 4.665, "median_distance_angstrom": 1.895}}, "Hf": {"O": {"number": 6.571, "median_distance_angstrom": 2.11}}, "O": {"Ga": {"number": 2.871, "median_distance_angstrom": 1.895}, "Hf": {"number": 0.253, "median_distance_angstrom": 2.11}}}, "notes_on_the_results": {"remarks": ["HSE06's highest filled and lowest empty levels at Γ, which may be a defect's, lie 3.58, 4.00, 3.58, 3.78 eV apart in the cells. It puts the six levels on each side of the gap 1.23 eV further apart, on average, than r²SCAN does.", "No Tauc gap is given, since the fitted line ends below the cells' lowest transitions.", "The cells' own indices are 1.931, 1.924, 1.881, 1.905, and those cells' mean density is 5.618 g/cm³."]}, "run_times": ["melt and quench on the learned potential PET-MAD-S 1.6 (with VASP's single points, to correct its pressure), 6 runs (99 to 101 atoms): 1,739 to 3,180 s each on 16 vCPUs (AMD EPYC, Intel Xeon).", "r²SCAN+rVV10 relaxation in VASP, 6 runs (99 to 101 atoms): 414 to 903 s each on 16 vCPUs (AMD EPYC, Intel Xeon).", "r²SCAN response to a field in VASP, 4 runs (99 to 101 atoms): 996 to 3,057 s each on 16 vCPUs (AMD EPYC, Intel Xeon).", "r²SCAN+rVV10 force constants in VASP, 4 runs (99 to 101 atoms): 916 to 1,339 s each on 16 vCPUs (AMD EPYC).", "r²SCAN+rVV10 elastic constants in VASP, 6 runs (99 to 101 atoms): 1,552 to 2,649 s each on 16 vCPUs (AMD EPYC, Intel Xeon).", "HSE06 levels in VASP, 4 runs (99 to 101 atoms): 259 to 404 s each on 16 vCPUs (AMD EPYC).", "r²SCAN optical spectrum in VASP, 4 runs (99 to 101 atoms): 1,370 to 2,940 s each on 16 vCPUs (AMD EPYC)."]}